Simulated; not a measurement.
{"material": "amorphous Ta₆₈Al₃₂ oxide", "nominal_atomic_percent": {"Al": 10.06, "O": 68.55, "Ta": 21.38}, "how_its_cells_were_made": "The learned potential PET-MAD-S 1.6 cooled 6 melts of about 102 atoms (starting temperature 4000 to 4400 K) at 88 to 98 K/ps, with its pressure corrected to DFT's, to 45% of their starting temperature, and then to 300 K in a few ps. VASP, in r²SCAN+rVV10 without spin, then relaxed each glass's atoms and volume at 0 K. Springs kept the hot anions from pairing. So fast a quench leaves more disorder than a real glass has, and the composition may really crystallise or unmix.", "cell": "Number 2 of 6. One cell's values scatter about the glass's.", "atoms_in_the_cell": {"Al": 10, "O": 70, "Ta": 22}, "structure": {"method": "A learned potential's quench, last relaxed in r²SCAN+rVV10 by our DFT code.", "cubic_cell_side_angstrom": 10.88, "positions_angstrom": {"Al": [[2.61, 5.06, 7.3], [5.95, 1.32, 5.32], [5.41, 3.57, 7.47], [4.2, 2.12, 2.54], [4.43, 7.87, 8.15], [5.36, 10.29, 0.96], [1.64, 5.89, 10.27], [4.52, 5.19, 9.71], [0.27, 6.55, 7.34], [5.35, 7.58, 0.4]], "O": [[0.73, 0.37, 2.7], [0.86, 8.49, 2.12], [3.71, 1.14, 6.89], [6.49, 9.11, 0.27], [2.91, 9.82, 2.71], [7.11, 2.99, 1.26], [4.8, 6.94, 9.65], [0.0, 5.34, 10.62], [9.66, 7.11, 0.79], [7.69, 3.74, 5.03], [10.71, 7.65, 8.76], [5.38, 2.95, 5.82], [4.63, 3.72, 3.28], [9.5, 2.03, 2.46], [3.42, 6.9, 7.03], [6.94, 6.83, 0.83], [0.5, 2.0, 0.28], [1.49, 5.67, 8.49], [4.37, 8.23, 4.69], [0.74, 9.99, 8.82], [1.04, 2.32, 4.56], [3.06, 4.87, 10.62], [8.04, 10.52, 1.74], [2.7, 1.39, 9.28], [1.84, 8.06, 4.59], [8.38, 8.08, 2.81], [7.03, 1.44, 3.92], [10.18, 9.4, 4.33], [6.16, 10.82, 8.37], [9.78, 0.72, 9.16], [8.63, 2.82, 7.72], [6.73, 5.21, 2.89], [3.75, 9.48, 8.48], [4.76, 0.53, 10.5], [9.07, 4.76, 1.74], [1.67, 5.74, 1.5], [7.8, 8.88, 5.36], [8.21, 6.18, 5.51], [10.29, 4.25, 5.66], [5.32, 2.37, 8.78], [1.98, 10.72, 5.14], [4.14, 8.9, 0.69], [2.32, 3.58, 6.23], [1.48, 5.84, 6.01], [10.36, 7.6, 6.16], [5.58, 9.73, 2.7], [7.32, 0.9, 6.5], [4.91, 5.73, 5.18], [5.46, 10.46, 5.59], [7.4, 1.55, 10.11], [0.88, 1.42, 7.5], [2.62, 5.36, 3.79], [1.95, 7.62, 10.54], [10.42, 6.48, 3.61], [1.71, 10.58, 0.12], [5.95, 8.24, 7.39], [4.11, 4.59, 8.09], [4.3, 3.11, 0.98], [2.44, 2.67, 2.33], [4.33, 1.11, 4.01], [9.73, 9.61, 0.1], [8.22, 5.0, 10.17], [5.87, 4.36, 10.46], [0.34, 4.06, 2.88], [8.41, 7.93, 9.7], [5.65, 1.14, 1.64], [9.66, 5.57, 7.87], [6.77, 4.67, 7.42], [8.51, 9.98, 7.86], [4.47, 6.19, 1.51]], "Ta": [[4.34, 9.99, 3.95], [3.35, 4.78, 1.82], [2.2, 8.99, 0.86], [5.98, 4.45, 4.43], [9.16, 7.65, 4.73], [0.98, 4.25, 4.75], [3.17, 6.83, 5.08], [9.43, 6.28, 9.71], [1.0, 9.62, 3.77], [10.65, 5.83, 1.9], [7.35, 4.95, 1.07], [0.56, 2.11, 2.16], [8.25, 8.61, 1.05], [5.73, 2.34, 10.73], [4.3, 0.36, 8.59], [6.87, 9.68, 6.72], [2.02, 1.52, 6.1], [0.96, 0.87, 9.56], [8.08, 1.17, 8.36], [7.76, 1.37, 2.28], [9.85, 9.37, 9.14], [8.44, 4.52, 6.57]]}}, "density": {"method": "The volume that VASP's r²SCAN+rVV10 gave after the learned potential's quench.", "known_error": "It was 4% from the measured density (root mean square) in 45 oxide glasses and dense films.", "g_per_cm3": 6.92}, "thermal_conductivity": {"method": "Calculated by the harmonic theory of Allen and Feldman, in r²SCAN+rVV10 without spin, by our plane-wave PAW DFT code. That relaxed the cell's atoms again at its volume, to 0.003 eV/Å, and found its force constants by perturbation theory, at 500 eV and Γ. They were interpolated to 4×4×4 wavevectors, with the long-ranged forces of the Born charges. A mode's diffusivity sums its couplings to the others by the heat flux, and we gave that sum's delta function a Gaussian's standard deviation of 1.2 meV, which is four spacings of the lower half of the modes. The modes have Bose–Einstein statistics, and the structure is frozen at every temperature. Anharmonicity, the long free paths of sound waves, any electrons' heat and a film's interfaces are left out.", "known_error": "It usually reads low, and it failed its check on films. For about 55 bulk oxide glasses at room temperature, it gave a median 0.8 of the measured value, and 0.65 to 1.1 for eight in ten. About a quarter of those were measured as diffusivities, which we multiplied by our own heat capacities. For 19 oxide and nitride films the median was 0.8 too, but that range was 0.5 to 1.6, and it predicted the changes between one laboratory's films no better than assuming none. In–Zn and In–Ga–Zn oxides read 0.45 to 0.75, and no oxide of Hf or Zr could be checked. Other temperatures are nearly unchecked, and the cold values can be much lower still, as Si₃N₄'s was at 100 K.", "at_300_k_w_per_m_k": 0.774, "along_x_y_and_z_at_300_k_w_per_m_k": [0.757, 0.78, 0.785], "by_temperature_w_per_m_k": {"100 K": 0.359, "150 K": 0.511, "200 K": 0.625, "250 K": 0.71, "300 K": 0.774, "400 K": 0.858, "500 K": 0.908, "600 K": 0.939}}, "dielectric_response": {"method": "Perturbation theory in r²SCAN+rVV10 by our DFT code, on a shifted 2×2×2 mesh, with the ions' part from the harmonic modes at Γ. One soft mode can dominate that part in a cell.", "known_error": "These weren't themselves checked against measurements. In 356 oxide cells both constants were a median 2% above those of a method in VASP, whose static constant erred by about 25% against measured oxides. That one was 1.6 to 1.8 times too high for five of nine films with much La or Zr, and only 0.4 to 0.6 of the four highest measured constants, those of Nb₂O₅, SrTa₂O₆, LaLuO₃ and a bismuth borate.", "electronic_dielectric_constant": 4.08, "static_dielectric_constant": 17.3, "mean_born_charges_e": {"Al": 3.2, "O": -2.35, "Ta": 6.02}}, "run_times": ["r²SCAN+rVV10 relaxation, perturbation theory with a field and Allen–Feldman sums in our DFT code (102 atoms): 529 s on 16 vCPUs (AMD EPYC)."]}